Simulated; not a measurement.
{"subject": "a clean grain boundary", "material": "Al (fcc)", "boundary": "Σ5 (670)/(9-20)[001] asymmetric tilt boundary", "method": "Plane-wave PAW DFT in our DFT code, at 0 K, without vibrations or spin–orbit coupling. The cell is a periodic bicrystal of 136 atoms, with two equivalent boundaries about 15 Å apart. r²SCAN relaxed its atoms (to 0.01 eV/Å, from a shaken start in place of the program's test for saddles) and its third vector, with the other two held at r²SCAN's bulk lattice. The boundary's energy is the bicrystal's excess over the perfect crystal, on the same k-points in the plane. The work of separation is the energy to part one boundary into two faces in the same repeat, so it has no plastic work and no larger reconstruction. The faces are as the cut leaves them, and may keep part of the boundary. r²SCAN relaxed the faces on a coarser mesh, and their energy is on the bicrystal's. The values in PBEsol and RPBE are single points on r²SCAN's structures, scaled evenly to each method's own bulk volume. The bicrystal's mesh has 102 k-points, a Gaussian smearing of 0.15 eV is extrapolated to none, and the smooth cutoff's middle is 450 eV in r²SCAN, 450 eV in PBEsol and 450 eV in RPBE. The search for lower electronic states was on for these energies.", "search": "Potentials only proposed the structures. 1,569 trials, many with annealing, varied the grains' slide and the boundary's number of atoms, in one coincidence cell alone. Most ran on the learned potential NEP89, and the learned potential PET-MAD ranked the best. The first two searches, which were independent, ended on the same energy. r²SCAN relaxed 3 candidates, and this is the lowest that ended soundly, or the simplest within 0.003 J/m² plus 0.7% of it. The cut is the weakest that the potential found among 93 flat and wavy ones, with the two weakest compared in r²SCAN.", "lab_check": "This sort missed its lab check, of clean boundaries in metals. The median of three of our higher-energy boundaries stood for a polycrystal. The energies were measured hot, and ours are at 0 K. Works of separation are unchecked.", "our_tests": "These are of samples from all our crystals. Of 62 boundaries searched again, about three times as long and from other seeds, 4 fell by 3 to 5% in energy and no other by over 1%. In 30, grains 1.7 times as thick changed the energy by 1.3% on average (at most 6.5%), and the excess volume by 0.03 Å (10% of its mean). Relaxing 13 again, with no symmetry and the program's own tolerances and test for saddles, left 12 within 0.5%, while one grain of the other transformed. On six, VASP's r²SCAN was within 3% of our DFT code's in the work of separation, and in the energy within 4%, or 0.003 J/m² for a twin of 0.02.", "geometry": {"disorientation_deg": 36.9, "lower_grain's_directions": {"x": "[001]", "y": "[7-60]"}, "r²SCAN_lattice_constants_A": [3.995, 3.995, 3.995], "in_series": ["the misorientation of the (310) twin, on other planes through [001], at 31.0° (the plane's inclination to (310))"]}, "boundary_energy_J_m2": {"r²SCAN": 0.691, "PBEsol": 0.598, "RPBE": 0.524}, "work_of_separation_J_m2": {"r²SCAN": 1.64, "PBEsol": 1.79, "RPBE": 1.36}, "agreement": "The methods agree on the sign of the boundary's energy, and span 24% of r²SCAN's value. The methods agree on the sign of the work of separation, and span 26% of r²SCAN's value.", "r²SCAN_plain_faces": {"about": "r²SCAN relaxed the perfect crystal's slab, 14 Å thick or more and in its smallest repeat, at the flat cut on this plane that the potential found weakest. Where the grains' planes differ, it's the mean of their two slabs. The work to those faces is the work of that cleaving less the boundary's energy.", "work_of_cleaving_the_perfect_crystal_J_m2": 2.27, "work_of_separation_to_those_faces_J_m2": 1.58}, "r²SCAN_form": {"about": "A bond joins atoms within 3.41 Å. An atom is disturbed if its nearest shells, of twelve or more atoms, lie, as a root mean square, over a tenth of the shortest bond from their places in either grain. A hole's radius is the distance from its middle to the nearest nucleus. Counts are for one boundary.", "excess_volume_A3_per_A2": 0.51, "repeat_in_coincidence_cells": 1, "repeat's_area_A2": 73.6, "the_boundary's_plane_is": "no mirror or glide plane", "disturbed_atoms_per_nm2": 27.2, "net_bonds_missing_per_nm2": 16.3, "bonds_cut_in_separation_per_nm2": 43.5, "shortest_distances_A": {"bicrystal": {"Al–Al": 2.54}, "bulk": {"Al–Al": 2.82}}, "roomiest_hole's_radius_A": {"bicrystal": 2.32, "bulk": 2.0}}, "r²SCAN_sites": {"about": "The 12 most disturbed of the boundary's unlike sites, and then the bulk's.", "columns": ["element", "height_over_the_boundary_A", "in_each_repeat", "bonds", "shortest_bond_A", "mean_bond_A", "voronoi_volume_A3"], "rows": [["Al", -1.52, 1, 11, 2.77, 2.88, 17.6], ["Al", -0.45, 1, 12, 2.83, 2.96, 19.0], ["Al", 0.64, 1, 12, 2.79, 2.96, 18.9], ["Al", 0.6, 1, 14, 2.93, 3.11, 20.4], ["Al", 0.96, 1, 10, 2.59, 2.82, 17.2], ["Al", 0.11, 1, 10, 2.56, 2.78, 16.2], ["Al", -0.99, 1, 10, 2.55, 2.78, 16.6], ["Al", -2.09, 1, 10, 2.54, 2.77, 16.4], ["Al", -1.43, 1, 10, 2.59, 2.82, 17.5], ["Al", 0.31, 1, 10, 2.54, 2.79, 16.8], ["Al", 1.4, 1, 10, 2.55, 2.79, 16.9], ["Al", 2.47, 1, 10, 2.56, 2.76, 16.5], ["Al", "bulk", null, 12, 2.82, 2.82, 15.9]]}, "r²SCAN_other_forms": [{"repeat_in_coincidence_cells": 1, "boundary_energy_J_m2": 0.721, "excess_volume_A3_per_A2": 0.48}, {"repeat_in_coincidence_cells": 1, "boundary_energy_J_m2": 0.721, "excess_volume_A3_per_A2": 0.46}], "r²SCAN_structure": {"about": "The relaxed bicrystal, in Cartesian Å. One boundary lies at z = 15.24, and the other at about -1.", "cell": [[3.995, 0.0, 0.0], [-1.997, 18.414, 0.0], [-1.958, 4.554, 30.477]], "atoms": ["Al 2.99 8.70 0.06", "Al -1.00 11.47 0.08", "Al 2.99 5.78 0.22", "Al 2.99 3.07 0.52", "Al 2.99 0.25 0.61", "Al 0.99 15.77 1.18", "Al 0.99 13.03 1.19", "Al 0.99 10.18 1.42", "Al 0.99 7.36 1.65", "Al 0.99 4.53 1.74", "Al 0.99 1.72 1.96", "Al -1.00 17.36 2.26", "Al -1.00 14.50 2.54", "Al -1.00 11.71 2.79", "Al -1.00 8.87 2.92", "Al 2.99 6.05 3.10", "Al 2.99 3.25 3.32", "Al 0.99 18.85 3.54", "Al 1.00 16.04 3.88", "Al 1.00 13.22 4.05", "Al 1.00 10.39 4.25", "Al 1.00 7.58 4.43", "Al 1.00 4.76 4.61", "Al 1.00 1.95 4.83", "Al -1.00 17.56 5.10", "Al -1.00 14.73 5.37", "Al -1.00 11.92 5.58", "Al -1.00 9.10 5.76", "Al 2.99 6.27 5.94", "Al 2.99 3.46 6.14", "Al 1.00 19.06 6.38", "Al 1.00 16.26 6.67", "Al 1.00 13.44 6.89", "Al 1.00 10.62 7.08", "Al 1.00 7.80 7.25", "Al 1.00 4.98 7.44", "Al 1.00 2.16 7.66", "Al -1.00 17.77 7.95", "Al -1.00 14.95 8.19", "Al -1.00 12.14 8.39", "Al -1.00 9.32 8.57", "Al -1.00 6.49 8.75", "Al 3.00 3.68 8.96", "Al 1.00 19.27 9.23", "Al 1.00 16.47 9.50", "Al 1.00 13.66 9.72", "Al 1.00 10.84 9.89", "Al 1.00 8.03 10.08", "Al 1.00 5.20 10.27", "Al 1.00 2.37 10.45", "Al -0.99 17.98 10.79", "Al -0.99 15.17 11.01", "Al -0.99 12.36 11.22", "Al -0.99 9.54 11.41", "Al -0.99 6.71 11.54", "Al 3.00 3.91 11.79", "Al 1.00 19.47 12.07", "Al 1.01 16.70 12.36", "Al 1.00 13.88 12.59", "Al 1.00 11.06 12.68", "Al 1.00 8.24 12.91", "Al 1.00 5.38 13.14", "Al 1.00 2.64 13.15", "Al -0.99 18.17 13.71", "Al -0.99 15.34 13.81", "Al -0.99 12.64 14.11", "Al -0.99 6.94 14.24", "Al -0.99 9.71 14.27", "Al -0.99 3.96 14.79", "Al 1.01 11.31 15.34", "Al -0.98 20.24 15.55", "Al 1.01 18.27 15.71", "Al 1.01 14.22 15.84", "Al 1.01 8.24 15.88", "Al -0.98 16.33 16.20", "Al -0.98 6.09 16.64", "Al 1.02 4.20 16.89", "Al -0.99 12.33 16.97", "Al -2.98 20.64 17.34", "Al 1.02 10.34 17.71", "Al -0.98 18.65 17.77", "Al -0.98 8.47 17.99", "Al 1.02 16.65 18.05", "Al -0.98 14.70 18.39", "Al 1.02 6.55 18.46", "Al -0.98 4.56 18.92", "Al 1.02 12.81 18.94", "Al -0.98 21.04 19.28", "Al -0.98 10.85 19.51", "Al -2.98 19.07 19.67", "Al 1.02 8.87 20.02", "Al -0.98 17.09 20.05", "Al 1.02 15.15 20.42", "Al -0.98 6.96 20.42", "Al 1.02 5.01 20.84", "Al -0.98 13.23 20.92", "Al -2.98 21.46 21.24", "Al 1.02 11.28 21.44", "Al -0.98 19.50 21.62", "Al -0.98 9.32 21.93", "Al 1.02 17.53 22.01", "Al 1.02 7.38 22.39", "Al -0.98 15.59 22.42", "Al -0.98 5.44 22.79", "Al 1.02 13.65 22.87", "Al 1.02 3.47 23.19", "Al -0.98 11.69 23.37", "Al -2.98 19.92 23.57", "Al 1.02 9.74 23.89", "Al -0.98 17.96 23.97", "Al 1.02 16.01 24.38", "Al -0.98 7.81 24.38", "Al 1.02 5.87 24.75", "Al -0.98 14.10 24.79", "Al -0.98 3.90 25.13", "Al 1.02 12.12 25.29", "Al -0.98 20.34 25.52", "Al -0.98 10.16 25.87", "Al -2.97 18.40 25.89", "Al -0.98 16.42 26.35", "Al 1.02 8.27 26.42", "Al -0.98 6.31 26.76", "Al 1.02 14.50 26.82", "Al 1.02 4.32 27.04", "Al -0.98 12.63 27.10", "Al -2.97 20.74 27.46", "Al 1.03 10.64 27.83", "Al -0.98 18.77 27.91", "Al -2.98 16.87 28.16", "Al 1.02 6.64 28.61", "Al -0.97 14.73 28.93", "Al -0.97 8.75 28.97", "Al -0.97 4.70 29.10", "Al -0.98 21.14 29.25", "Al -0.97 11.66 29.46", "Al -2.97 19.01 30.02"]}, "run_times": ["search for the boundary's low forms, on the learned potential NEP89 (in LAMMPS) and the learned potential PET-MAD, 2 runs: 482 to 497 s each on 16 vCPUs (AMD EPYC, Intel Xeon).", "r²SCAN relaxation of the bulk, in our DFT code (1 atoms): 8 s on 16 vCPUs (AMD EPYC).", "r²SCAN relaxation of one form of the boundary, with single points of it and of the perfect crystal, in our DFT code, 3 runs (136 to 139 atoms): 366 to 627 s each on 32 vCPUs (AMD EPYC 9755).", "r²SCAN single points of the bicrystal and the perfect crystal, in our DFT code, 3 runs (136 to 139 atoms): 644 to 827 s each on 32 vCPUs (AMD EPYC, AMD EPYC 9755, Intel Xeon).", "search for the weakest cut, on the learned potential PET-MAD (136 atoms): 140 s on 16 vCPUs (Intel Xeon).", "r²SCAN relaxation and single point of the cleaved cell, in our DFT code, 2 runs (136 atoms): 521 to 746 s each on 32 vCPUs (AMD EPYC, AMD EPYC 9755).", "PBEsol relaxation of the bulk, in our DFT code (1 atoms): 8 s on 16 vCPUs (AMD EPYC).", "PBEsol single points of the bicrystal and the perfect crystal, in our DFT code (136 atoms): 258 s on 32 vCPUs (AMD EPYC).", "PBEsol single point of the cleaved cell, in our DFT code (136 atoms): 465 s on 32 vCPUs (AMD EPYC 9755).", "RPBE relaxation of the bulk, in our DFT code (1 atoms): 9 s on 16 vCPUs (AMD EPYC).", "RPBE single points of the bicrystal and the perfect crystal, in our DFT code (136 atoms): 424 s on 32 vCPUs (AMD EPYC).", "RPBE single point of the cleaved cell, in our DFT code (136 atoms): 340 s on 32 vCPUs (AMD EPYC 9755).", "search for the perfect crystal's weakest flat cut, on the learned potential PET-MAD (65 atoms): 54 s on 8 vCPUs (AMD EPYC).", "r²SCAN relaxation and single point of the cleaved cell, in our DFT code, 2 runs (65 atoms): 110 to 204 s each on 16 vCPUs (AMD EPYC, AMD EPYC 9755)."]}